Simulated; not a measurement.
{"formula": "Cr4RuIr3", "space_group": "I4/mmm", "property": "Mössbauer parameters", "of": {"nucleus": "99Ru"}, "method": {"name": "r²SCAN", "program": "dft", "known_error": "In our tests its isomer shifts missed 11 measured ones by 0.06 mm/s on average, of a range of 1.9."}, "notes": ["The parameters are for atoms at rest. Velocities are for the γ ray of 89.4 keV. The coupling is eQVzz, for the excited level's tabulated quadrupole moment Q of +231 mb (Stone, IAEA, INDC(NDS)-0833, 2021).", "The hyperfine field rests on the calculated magnetic order, leaves out its orbital and dipolar parts, which can be as large, and isn't given as a value. In our tests on two oxides, with parallel spins, it was 0.9 and 2.9 times the measured one.", "The isomer shift is against Ru metal, from the density at the nucleus by a straight line that is fitted to the measured shifts of 11 sites. Four of those are complex ions, which we calculated in salts of our own choice. We haven't compared this nucleus's calculated couplings with measured ones.", "Spin–orbit coupling is left out, which can move the gradients at and beside Ir. In our tests it moved some heavy elements' by next to nothing, and Bi's in Bi₂Se₃ by over half.", "The gradients are those of the magnetic state, whose order, uneven filling of the orbitals or slight distortion can give a site a gradient or an asymmetry that the structure's symmetry forbids.", "The remaining notes are on the crystal's structure and ground state.", "r²SCAN puts the magnetic metals Cr, Fe and Co too low in energy beside many of their compounds, so one that has been made can seem unstable, most of all where that element is among its competing phases.", "r²SCAN can give a metal moments that are too large, or that the real one lacks, and can choose the wrong order.", "r²SCAN's large moments on Cr made several metals' volumes over 5% too large in our tests."], "structure": {"cell": {"a": 3.827, "c": 14.81}, "sites": [["Cr", "8g", 0, 0.5, 0.1249], ["Ru", "2a", 0, 0, 0], ["Ir", "2b", 0, 0, 0.5], ["Ir", "4e", 0, 0, 0.2497]], "relaxed_in": "r²SCAN", "starting_structure": "a calculated one from the Alexandria database"}, "values": {"sites": {"Ru": {"isomer_shift_mm_per_s": 0.01, "quadrupole_coupling_mm_per_s": 0.14, "Vzz_1e21_V_per_m2": 1.8, "asymmetry": 0, "Vzz_axis": "along c", "contact_hyperfine_field_T": null}}}, "ground_state": {"method": "r²SCAN", "program": "dft", "energy_above_hull_meV_per_atom": 53, "magnetic_order": "antiferromagnetic"}, "notes_on_the_results": {"notes": ["At Ru the calculation gives a contact hyperfine field of zero.", "By Löwdin's projections, Ru's d orbitals hold 7.36 electrons, and dxy + dx²−y² − (dxz + dyz)/2 − dz² is −0.10, with z along the axis of Vzz. These counts move charge from anions to cations, so they compare only between sites with like neighbours, and to about 0.03 electron. A positive imbalance makes Vzz more positive, but uneven p orbitals, which aren't counted, often outweigh it."]}, "run_times": {"this_property": ["r²SCAN single point with electric field gradients, 2 runs (16 atoms, spin-polarised): 34 s (864 k-points) and 36 s (392 k-points) on 16 vCPUs.", "r²SCAN single point (16 atoms, 392 k-points, spin-polarised): 32 s on 16 vCPUs (AMD EPYC).", "Together these used 27 vCPU-minutes."]}}